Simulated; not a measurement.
{"formula": "Ag4P2S7", "space_group": "C2/c", "property": "point defect", "of": {"defect": "interstitial S"}, "method": {"name": "HSE06 supercell at one k-point, with the atoms held where r²SCAN left them after a search in PBEsol, and corrected for its size", "program": "VASP 6.6.1, with our DFT code for the band gap and the permittivities, and pydefect 0.10.1 for the correction"}, "notes": ["Charges from +2 to −2 were calculated, in a supercell of 78 atoms whose images lie 10.9 Å apart. There, at one mean-value k-point, away from Γ, VASP relaxed 16 defect structures with PBEsol, and then, with r²SCAN, the best at each charge that the defect held. A relaxation stops, often at its first step in the second functional, once it is predicted to gain under 4 meV more in the first or 8 meV in the second, and that gain is counted. One that runs out of steps may have up to 50 meV left. The size correction (after Kumagai and Oba) uses a static permittivity of 8.6 to 11.7 by axis.", "Each charge's spin was chosen at a k-point that splits degenerate levels, and in PBEsol unless another came close there, so a higher one may be the true one. Only its likeliest places were calculated, so a lower one may have been missed. Only the nearest neighbours are listed, so longer bonds may be left out.", "The remaining notes are on the crystal's structure and ground state.", "r²SCAN puts Cu's and Ag's filled d levels too high, so such a compound's gap is typically 0.6 to 1.1 eV too narrow, and can close."], "caution": "Some of these results are doubtful; see the notes after them.", "structure": {"cell": {"a": 10.881, "b": 6.547, "c": 16.333, "beta": 106.73}, "sites": [["Ag", "8f", 0.0394, 0.2153, 0.0538], ["Ag", "8f", 0.2421, 0.2084, 0.662], ["P", "8f", 0.1088, 0.1779, 0.8567], ["S", "4e", 0, -0.0024, 0.25], ["S", "8f", 0.0047, 0.3654, 0.5993], ["S", "8f", 0.1731, 0.064, 0.4359], ["S", "8f", 0.2439, 0.1786, 0.1766]], "relaxed_in": "r²SCAN", "starting_structure": "a measured one from the Crystallography Open Database"}, "values": {"host_band_gap_eV": 2.9, "stable_charges": [1, 0, -2], "transition_levels": [{"charges": "+1/0", "above_valence_band_eV": 0.29, "below_conduction_band_eV": 2.61}, {"charges": "0/-2", "above_valence_band_eV": 2.07, "below_conduction_band_eV": 0.83}]}, "ground_state": {"method": "r²SCAN", "program": "our DFT code", "energy_above_hull_meV_per_atom": 0, "magnetic_order": "none"}, "notes_on_the_results": {"notes": ["VASP then ran HSE06 on five of the defect's structures and on the perfect cell, with the atoms held. Those are the states that were stable in r²SCAN or might become so, and the hybrid hasn't tested any other charge. The valence-band top is the perfect cell's highest level, moved by r²SCAN's step from its k-point to the true top, and the gap of 2.9 eV is HSE06's by our DFT code.", "As the Fermi level rises through the gap, the defect's charge goes from +1 to 0, then −2. (+1/0) lies 0.29 eV above the valence-band top and 2.61 eV below the conduction-band bottom. (0/−2) lies 2.07 eV above the valence-band top and 0.83 eV below the conduction-band bottom. It takes more than one electron at once (negative U), and there the charge −1 lies 0.29 eV higher.", "Counting from the valence-band top, the study from r²SCAN's energies, in the same gap, has (+1/0) at 0.51 eV; (0/−2) at 1.98 eV.", "At a charge of −2, it has 2 P at 2.27 Å and 2 Ag at 2.91 to 2.96 Å. At a charge of 0, it has 1 S at 2.04 Å and 1 P at 2.05 Å, and 2 S atoms have moved 0.7 to 0.8 Å away from it. At a charge of +1, with one unpaired electron and 67% of the atoms' spin on two S and one Ag, it has 1 S at 2.00 Å, and one Ag atom has moved 1.0 Å off its site.", "HSE06 often makes so wide a gap too narrow, by a few tenths of an eV or, in the widest, by over 2 eV, so levels may lie further from one edge or both than is given, and one just inside the true gap may be missed."], "on_the_method": {"known_error": "This sort of defect wasn't checked systematically, but donors' levels deeper than 0.1 eV were 0.3 eV from measured ones on average, and anion vacancies' 0.5 eV."}}, "run_times": {"this_property": ["Our DFT code, r²SCAN single point (26 atoms, 15 k-points): 15 s on 4 vCPUs (AMD EPYC).", "Our DFT code, HSE06 single point with band energies (26 atoms, 15 k-points, bands at 2 k-points): 4.5 min on 16 vCPUs (AMD EPYC).", "Our DFT code, r²SCAN single point with band energies (26 atoms, 36 k-points, bands at 4 k-points): 11 s on 16 vCPUs (AMD EPYC).", "Our DFT code, r²SCAN DFPT Γ-point phonons, permittivity and Born charges with their ground state (26 atoms, 32 k-points, further k-points of its own for the field's response): 2.5 min on 16 vCPUs (AMD EPYC).", "pydefect, finite-size charge corrections, 26 runs: 2 to 7 s each on 4 vCPUs, summing to 73 s.", "Its runs, timed or not, include those on the perfect crystal, and the semilocal search for the defect's structures."]}}